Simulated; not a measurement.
{"title": "Diffusion of Cu through Ta₂C, by Ta vacancies", "series": ["Cu in conducting carbides, on a metal's site", "Guests in Ta₂C, on the Ta site"], "method": "Plane-wave PAW DFT in our DFT code, in a neutral periodic cell of the ideal crystal, of fixed size, at 0 K, with no zero-point energy or spin–orbit coupling. The learned potential PET-OMat-S 1.0 proposed starting structures, and gives none of the values. r²SCAN relaxed them with quicker settings: a 2×2×2 k-mesh, a smearing of 0.2 eV, coarser grids, larger cores for a host's late metals, and plane waves that fade out around 390 eV. r²SCAN's energies are single points at those structures, on a 6×6×6 mesh (interpolated from a coarser one) with that cutoff at 450 eV and a search for lower electronic and magnetic states, and are extrapolated from a smearing of 0.1 eV to none. PBEsol, RPBE and optB86b-vdW gave single points on the coarse mesh, with spin only where r²SCAN has moments and with those structures stretched to each one's own lattice, and take r²SCAN's correction for the mesh. HSE06 did likewise at r²SCAN's lattice, for r²SCAN's lowest form and highest saddle alone, though a hybrid on so coarse a mesh is unreliable in a conductor. Tantalum has 13 valence electrons.", "search": "The potential found 28 forms and tried 153 paths between them. r²SCAN then made 16 relaxations, screened the saddles that could matter by single points, and made 8 climbing-image elastic bands, from bent starts. No saddle's vibrations were calculated. The search allows one vacancy, within 5.5 Å of the guest, and at most one host atom on a wrong site, so it leaves out clusters of vacancies. This is diffusion through the perfect lattice, while in a real film grain boundaries are often much faster.", "definitions": "The migration barrier is the highest saddle of the lowest path found on which the guest can travel without end, over the defect's lowest form. The pair has to travel as a whole, so the vacancy must also get round the guest, or leave it and come back. A binding energy is positive where the two attract. The activation energies are the highest saddle over the lone guest on its site, with and without the cost of making the vacancy, and hold at low temperature while few guests are paired. But where a vacancy costs less than the binding energy, most guests on these sites are paired in equilibrium, so the one with equilibrium vacancies counts from the pair, and equals the migration barrier. Clusters aren't allowed for. A guest that prefers another sort of site has to pay that difference too. A removed host atom goes to a reservoir at either of two limits. Each is where the host meets that pure element (body-centred cubic Ta; diamond) or, if that comes first, where the other element's vacancies cost nothing. Each method has its own limits, which are named as in r²SCAN. These are outer bounds, which ignore antisites, the host's other compounds and any that the guest would form. A relaxation volume is by how much the defect would swell the crystal at a fixed shape (which the bulk modulus also assumes), and directions are on the conventional cell's three axes.", "known_errors": "Against measurements, the main method's activation energies with equilibrium vacancies, taken at a pure element's chemical potential or midway between the two and not at these records' narrower limits, were 51% off on average (2.25 eV, and at worst 101% too high, for Mo in MoSi₂) for 10 cases in TiC, ZrC, NbC, NiAl, MoSi₂, TiSi₂, CoSi₂ and TiN, and 9 were too high. That misses our mark for the values. The other functionals erred alike. The cell's size and the search's limits explain a part. The rest, which wasn't tested, is probably that real samples are off stoichiometry, and diffuse by clusters of defects or along boundaries. So diffusion in a real film may be many decades faster. The barrier wasn't checked apart from the other terms. In tests, a final mesh 1.6 times as dense moved 9 barriers by 0.01 eV on average (0.4% of their size, and 0.03 eV at most), and 21 vacancies' formation energies by 0.03 eV on average (1.4% of their size, and 0.13 eV at most). Cells of twice the size moved 14 barriers by 0.09 eV on average (3.0% of their size, and 0.39 eV at most), and 12 vacancies' formation energies by 0.07 eV on average (2.3% of their size, and 0.29 eV at most). VASP in our DFT code's place moved 7 barriers by 0.01 eV on average (0.3% of their size, and 0.02 eV at most), and 4 vacancies' formation energies by 0.01 eV on average (0.3% of their size, and 0.02 eV at most). The search can miss a lower path or form. Of 53 routes that a test searched again, twice as hard and with other potentials, 4 ended with a saddle or a resting form over 0.1 eV lower, and 2 with one that much higher, by up to 23% of the barrier. Binding energies are less sure in proportion. The denser mesh moved 7 of them by 0.03 eV on average (9% of their size, and 0.06 eV at most), and the larger cells moved 10 by 0.04 eV (10%, and 0.14 eV at most).", "host": {"name": "Ta₂C", "structure": "anti-CdI₂ type", "space_group": "P-3m1 (164)", "r²SCAN lattice constants, Å": [3.11, 3.11, 4.942], "r²SCAN bulk modulus, GPa": 270, "supercell": "108 sites, at least 11.85 Å from their images", "formation energy, eV per atom": {"r²SCAN": -0.73, "PBEsol": -0.67, "RPBE": -0.66, "optB86b-vdW": -0.66}, "r²SCAN mean Bader charges, e": {"Ta": 1.0, "C": -2.01}, "r²SCAN chemical potentials, in eV from the pure elements'": {"Ta-rich": {"Ta": 0.0, "C": -2.19}, "C-rich": {"Ta": -1.1, "C": 0.0}}}, "values": {"migration barrier, eV": {"r²SCAN": 3.41, "PBEsol": 3.07, "RPBE": 3.1, "optB86b-vdW": 3.02, "HSE06": 3.7}, "vacancy's formation energy, eV": {"against pure Ta": {"r²SCAN": 5.46, "PBEsol": 5.68, "RPBE": 5.16, "optB86b-vdW": 5.49}, "Ta-rich": {"r²SCAN": 5.46, "PBEsol": 5.68, "RPBE": 5.16, "optB86b-vdW": 5.49}, "C-rich": {"r²SCAN": 4.36, "PBEsol": 4.68, "RPBE": 4.17, "optB86b-vdW": 4.5}}, "activation energy with equilibrium vacancies, eV": {"Ta-rich": {"r²SCAN": 7.97, "PBEsol": 7.86, "RPBE": 7.37, "optB86b-vdW": 7.66}, "C-rich": {"r²SCAN": 6.87, "PBEsol": 6.86, "RPBE": 6.38, "optB86b-vdW": 6.67}}, "binding energy of the lowest pair, eV": {"r²SCAN": 0.9, "PBEsol": 0.9, "RPBE": 0.89, "optB86b-vdW": 0.85}, "activation energy at a fixed concentration of vacancies, eV": {"r²SCAN": 2.51, "PBEsol": 2.17, "RPBE": 2.21, "optB86b-vdW": 2.17}, "r²SCAN binding energy of a pair 4.94 Å apart, partly with the quicker settings, eV": 0.06, "the path's highest hop that moves the guest": {"in which": "the guest moves 2.95 Å", "its top over the lowest pair, eV": {"r²SCAN": 3.07, "PBEsol": 2.99, "RPBE": 2.96, "optB86b-vdW": 3.0}}, "directions": "That barrier is for travel within the (0 0 1) plane or any equivalent. A vacancy that goes further than 5.5 Å from the guest wasn't tried, and might open more directions at that barrier.", "migration barrier in all three dimensions (an upper bound), eV": {"r²SCAN": 3.49, "PBEsol": 3.46, "RPBE": 3.39, "optB86b-vdW": 3.3}, "agreement": "r²SCAN, PBEsol, RPBE and optB86b-vdW put the migration barrier from 3.02 to 3.41 eV, a spread of 11% of r²SCAN's value."}, "rates": {"about": "Each is log₁₀ of a rate in s⁻¹, as ν exp(−E/kT) with that functional's energy. ν is 15 THz, the frequency in a sine-shaped well of the limiting hop's r²SCAN height, length and mass. That leaves out the entropy and the number of equivalent hops, which can add two or more decades, and an error of 0.1 eV is 0.75 decades at 400 °C.", "one pair's passages over the highest saddle": {"100 °C": {"r²SCAN": -32.9, "PBEsol": -28.3, "RPBE": -28.7, "optB86b-vdW": -27.6}, "400 °C": {"r²SCAN": -12.4, "PBEsol": -9.8, "RPBE": -10.1, "optB86b-vdW": -9.4}, "800 °C": {"r²SCAN": -2.9, "PBEsol": -1.2, "RPBE": -1.4, "optB86b-vdW": -1.0}}}, "the lowest form, in r²SCAN": {"form": "The guest is on a site of Ta, 0.12 Å from its centre. Empty site: Ta (3.1 Å from the guest).", "guest's nearest atoms' distances, Å": {"C": [2.15, 2.26, 2.26]}, "guest's moment, μB": 0.0, "relaxation volume, Å³": -4.5, "atoms around the guest (x y z from it, Å)": "C -1.49 -0.85 1.29; C 1.68 -0.84 1.25; C 0.11 1.88 1.25; Ta -1.44 -2.59 0.02; Ta -2.96 0.05 0.02; Ta 0.15 -1.73 -2.45; Ta -1.43 1.00 -2.45; Ta 0.11 -1.70 2.49; Ta -1.42 0.95 2.49; Ta 1.65 -2.58 0.01; Ta -1.41 2.72 0.01; Ta 1.63 0.94 2.47; Ta 3.24 0.01 0.02; Ta 1.62 2.80 0.02"}, "the highest saddle, in r²SCAN": {"on a hop in which": "an atom of C moves 2.33 Å", "that atom's nearest atoms' distances, Å": {"Ta": [2.0, 2.04]}, "guest's nearest atoms' distances, Å": {"C": [2.22, 2.24]}, "guest's Bader charge, e": -0.15, "guest's Bader volume, Å³": 14.4, "guest's moment, μB": 0.0, "relaxation volume, Å³": -6.5, "atoms around the guest (x y z from it, Å)": "C 1.55 -0.87 1.33; C -1.59 -0.77 1.38; Ta -0.05 -1.70 -2.34; Ta 1.49 1.00 -2.30; Ta -1.58 1.00 -2.31; Ta 1.50 -2.57 0.07; Ta -1.58 -2.53 0.11; Ta 2.99 0.12 0.15; Ta 0.00 -1.62 2.55; Ta -3.08 0.12 0.12; C 0.33 1.86 2.44; Ta 1.47 2.71 0.21; Ta -1.53 1.03 2.59; Ta -1.62 2.83 0.05"}, "path": {"about": "Energies here are r²SCAN's with the quicker settings, over form A, which is the lowest with the final ones. These hops can be repeated without end, and each round advances the guest by 1.56 Å along [1 1 0] on average.", "forms": {"A": {"energy, eV": 0.0, "form": "The guest is on a site of Ta, 0.12 Å from its centre. Empty site: Ta (3.1 Å from the guest)."}, "B": {"energy, eV": 0.44, "form": "The guest is on a site of Ta, 0.12 Å from its centre. Empty or shared sites: C (2.3 Å from the guest), Ta (3.2 Å from the guest). An atom of C (4.0 Å from the guest) lies off the sites, 2.13 Å from an atom of Ta."}, "C": {"energy, eV": 1.28, "form": "The guest is on a site of Ta, 0.08 Å from its centre. Empty site: Ta (3.0 Å from the guest)."}, "D": {"energy, eV": 0.69, "form": "The guest is on a site of Ta, 0.17 Å from its centre. Empty or shared sites: C (2.4 Å from the guest), Ta (3.2 Å from the guest). An atom of C (4.2 Å from the guest) lies off the sites, 2.14 Å from an atom of Ta."}, "E": {"energy, eV": 0.75, "form": "The guest is on a site of Ta, 0.06 Å from its centre. Empty site: Ta (3.1 Å from the guest)."}}, "hops": [{"from": "B", "to": "C", "in which": "an atom of C moves 2.33 Å", "top, eV": 3.38}, {"from": "C", "to": "C", "in which": "the guest moves 2.95 Å", "top, eV": 3.04}, {"from": "C", "to": "B", "in which": "an atom of C moves 2.33 Å", "top, eV": 3.38}, {"from": "B", "to": "D", "in which": "an atom of Ta moves 3.07 Å", "top, eV": 3.23}, {"from": "D", "to": "E", "in which": "an atom of C moves 2.3 Å", "top, eV": 3.29}, {"from": "E", "to": "E", "in which": "the guest moves 3.04 Å", "top, eV": 1.79}, {"from": "E", "to": "D", "in which": "an atom of C moves 2.3 Å", "top, eV": 3.29}, {"from": "D", "to": "B", "in which": "an atom of Ta moves 3.07 Å", "top, eV": 3.23}]}, "run_times": ["r²SCAN relaxation of the perfect supercell, in our DFT code (108 atoms): 64 s on 16 vCPUs (AMD EPYC).", "r²SCAN single points at the full cutoff, on the fine mesh with a search for lower electronic states, and on the coarse mesh, in our DFT code, 10 runs (107 to 108 atoms): 574 to 1,040 s each on 16 vCPUs (AMD EPYC).", "single points in PBEsol, RPBE, optB86b-vdW, in our DFT code, 4 runs (107 to 108 atoms): 95 to 1,536 s each on 8 vCPUs (AMD EPYC).", "relaxations of a reference crystal or molecule in each functional, in our DFT code, 8 runs (1 to 8 atoms): 5 to 25 s each on 8 vCPUs (AMD EPYC).", "a search for forms and paths with the learned potential PET-OMat-S 1.0, which only proposes structures (107 atoms): 1,048 s on 8 vCPUs (AMD EPYC).", "a stretch of the search for the lowest path, which is many r²SCAN relaxations and elastic bands, in our DFT code (107 atoms): 2,554 s on 16 vCPUs (AMD EPYC).", "single points in HSE06, in our DFT code (107 atoms): 46 s on one H200.", "a search for single sites' forms with the learned potential PET-OMat-S 1.0, which only proposes structures, 2 runs (107 to 108 atoms): 61 to 214 s each on 4 vCPUs (Intel Xeon).", "r²SCAN relaxations of one site, in our DFT code, 2 runs (107 to 108 atoms): 99 to 220 s each on 8 vCPUs (AMD EPYC)."]}